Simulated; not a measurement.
{"series": "H, at the vacancy that O117 leaves in a stack of amorphous Al₂O₃ on amorphous InGa₃Zn₂O₈, and in stacks made from the same glass, by the channel's share of In among In and Ga", "what_changes": "the channel's share of In among In and Ga, and with it the glass's own bonds and built-in field, as it rearranged when its cations were replaced. So a change between members is partly an accident of this small cell, and needn't have the sign of the mean over a film", "about": "These values are gathered from the members' own records, and the series may have further members that aren't given here. A pair of members is compared in the methods that have both. The methods disagree on it if two put it in opposite orders, each by more than any stated margin, and it's otherwise too close to tell if one is within that margin. Signs are counted likewise. A percentage is null where the mean size is within the margin. Agreement between methods doesn't show that they're right.", "quantities": [{"quantity": "the binding energy against the free atoms or radicals, in eV, with the Fermi level at mid-gap in the material that each member names", "methods_and_checks": [{"for": ["25%: a vacancy of O, with amorphous InGa₃Zn₂O₈", "75%: a vacancy of O, with amorphous In₃GaZn₂O₈"], "about": "Plane-wave PAW DFT, with waves that fade out about a cutoff of 510 eV and end at 561, the one k-point (¼, ¼, ¼) and 0.01 eV of Gaussian smearing. The meta-GGA r²SCAN and the screened hybrid HSE06 each relaxed all the atoms, at a fixed lattice. The learned potential PET-MAD proposed the forms. Each defect is in its lowest held charge, and a group such as OH is whole unless a note says otherwise. A layer's band edges are calculated apart, in the same functional on a k-mesh, and lined up by the potential at its inner atoms. They are the bulk material's, and lack a thin layer's confinement, though a monolayer's are those of the lone sheet. A crystal's have r²SCAN's shift from spin–orbit coupling, which nothing else has, and a glass's lie in the tails of its bands. Against 10 measured activation energies of H₂'s reaction with dangling bonds and of the H's loss, with zero-point terms, HSE06 was 0.35 eV off on average (16% of their size). That missed our marks, but beat predicting no change between like cases. The others' mean misses were: HISS 0.36 eV (17%), r²SCAN 0.39 eV (18%). At the Si and Ge of a channel, its barriers counted from H₂ in the gas were on average 0.33 eV too low (21%), and its energies to free an H atom 0.48 eV too high (18%). Some of the measured barriers count from H₂ dissolved in the oxide, which could move that first error by 0.1 eV (6%) either way. Those are all in Si, SiGe, SiC or SiO₂, and no other material's, passivant's or step's energy was checked. r²SCAN's anharmonic X–H stretches were on average 2.6% from 12 measured ones, some of them on free surfaces. That failed our check, as it did no better between like cases than predicting no change. Against 10 measured levels of dangling bonds at Si and SiC under SiO₂, HSE06 was 0.58 eV off on average (28% of the gap). That failed our check, as it did no better between like cases than predicting no change. On Si its +1/0 levels were on average 0.31 eV too low (28%), and its 0/−1 levels 0.13 eV too high (12%). On SiC those of a C adatom over a second-layer C, which may not be the measured centre, were 2.01 eV too high (62%). Against 46 measured levels of main-group defects in bulk crystals, placed in the middle of such stacks' channels, HSE06 gave a value for 43, and was 0.13 eV off on average (7% of the gap). That missed our marks, but beat predicting no change between like cases. Against 24 measured levels of transition metals placed likewise, HSE06 was 0.18 eV off on average (13% of the gap). That passed our check. Against 9 measured levels in insulators, which are less surely assigned, HSE06 gave a value for 7, and was 0.54 eV off on average (8% of the insulator's calculated gap), mostly too low. That missed our marks, but beat predicting no change between like cases. Against 36 measured valence offsets at insulators, HSE06 was 0.73 eV off on average (36% of their size), mostly too low. That missed our marks, but beat predicting no change between like cases. HSE06's isotropic hyperfine couplings were a median of 22% from 9 measured ones. That missed our marks, but beat predicting no change between like cases."}, {"for": ["50%: a vacancy of O, with amorphous InGaZnO₄"], "about": "Plane-wave PAW DFT, with waves that fade out about a cutoff of 510 eV and end at 561, the one k-point (¼, ¼, ¼) and 0.01 eV of Gaussian smearing. The meta-GGA r²SCAN and the screened hybrid HSE06 each relaxed all the atoms, at a fixed lattice. The learned potential PET-MAD proposed the forms. Each defect is in its lowest held charge, and a group such as OH is whole unless a note says otherwise. A layer's band edges are calculated apart, in the same functional on a k-mesh, and lined up by the potential at its inner atoms. They are the bulk material's, and lack a thin layer's confinement, though a monolayer's are those of the lone sheet. A crystal's have r²SCAN's shift from spin–orbit coupling, which nothing else has, and a glass's lie in the tails of its bands. Against 10 measured activation energies of H₂'s reaction with dangling bonds and of the H's loss, with zero-point terms, HSE06 was 0.35 eV off on average (16% of their size). That missed our marks, but beat predicting no change between like cases. The others' mean misses were: HISS 0.36 eV (17%), r²SCAN 0.39 eV (18%). At the Si and Ge of a channel, its barriers counted from H₂ in the gas were on average 0.33 eV too low (21%), and its energies to free an H atom 0.48 eV too high (18%). Some of the measured barriers count from H₂ dissolved in the oxide, which could move that first error by 0.1 eV (6%) either way. Those are all in Si, SiGe, SiC or SiO₂, and no other material's, passivant's or step's energy was checked. r²SCAN's anharmonic X–H stretches were on average 2.6% from 12 measured ones, some of them on free surfaces. That failed our check, as it did no better between like cases than predicting no change. Against 10 measured levels of dangling bonds at Si and SiC under SiO₂, HSE06 was 0.58 eV off on average (28% of the gap). That failed our check, as it did no better between like cases than predicting no change. On Si its +1/0 levels were on average 0.31 eV too low (28%), and its 0/−1 levels 0.13 eV too high (12%). On SiC those of a C adatom over a second-layer C, which may not be the measured centre, were 2.01 eV too high (62%). Against 46 measured levels of main-group defects in bulk crystals, placed in the middle of such stacks' channels, HSE06 gave a value for 43, and was 0.13 eV off on average (7% of the gap). That missed our marks, but beat predicting no change between like cases. Against 24 measured levels of transition metals placed likewise, HSE06 was 0.18 eV off on average (13% of the gap). That passed our check. Against 9 measured levels in insulators, which are less surely assigned, HSE06 gave a value for 7, and was 0.54 eV off on average (8% of the insulator's calculated gap), mostly too low. That missed our marks, but beat predicting no change between like cases. Against 36 measured valence offsets at insulators, HSE06 was 0.73 eV off on average (36% of their size), mostly too low. That missed our marks, but beat predicting no change between like cases. HSE06's isotropic hyperfine couplings were a median of 22% from 9 measured ones. That missed our marks, but beat predicting no change between like cases. For amorphous Al₂O₃ on amorphous InGaZnO₄, the HSE06 barrier for holes from amorphous InGaZnO₄ into amorphous Al₂O₃, as a mean over its interfaces, is 1.21 eV (127%) under one laboratory's measurement, and has the opposite sign, so which side's band edge is the higher is probably wrong here."}], "members": [{"member": "25%: a vacancy of O, with amorphous InGa₃Zn₂O₈", "note": "At mid-gap HSE06 has the charge +2 when bare, and +3 with the passivant. In HSE06's charge +3 the passivant has left the vacancy's neighbours, and bonds only to O83. That charge's energies and levels are those of the open vacancy with the passivant beside it. In HSE06's charge +2 the passivant has left the vacancy's neighbours, and bonds only to O130. That charge's energies and levels are those of the open vacancy with the passivant beside it. With the passivant: In HSE06's charge +2 the stack has rebonded well beyond the defect, and an atom over 5 Å away has moved by over 1 Å. Its energy and levels include that rearrangement.", "HSE06": 4.12, "HISS": 4.25, "r²SCAN": 3.76}, {"member": "50%: a vacancy of O, with amorphous InGaZnO₄", "note": "At mid-gap HSE06 has the charge +2 when bare, and +3 with the passivant. In HSE06's charge +3 the passivant has left the vacancy's neighbours, and bonds only to O130. That charge's energies and levels are those of the open vacancy with the passivant beside it. Bare: In r²SCAN charge +2 lies 1.20 eV lower, by its relaxation alone, once the defect has moved to a site nearby, which isn't counted here. With the passivant: In r²SCAN charge +3 lies 0.25 eV lower, by its relaxation alone, once the defect has moved to a site nearby, which isn't counted here.", "HSE06": 4.32, "HISS": 4.62, "r²SCAN": 3.9}, {"member": "75%: a vacancy of O, with amorphous In₃GaZn₂O₈", "note": "At mid-gap HSE06 has the charge +2 when bare, and +3 with the passivant. In HSE06's charge +3 the passivant has left the vacancy's neighbours, and bonds only to O246. The vacancy has itself moved or spread, so that charge's energies and levels include a rearrangement, which the bare defect's may lack. In HSE06's charge +2 the passivant has left the vacancy's neighbours, and bonds only to O246. That charge's energies and levels are those of the open vacancy with the passivant beside it. In HSE06's charge +1 the passivant has left the vacancy's neighbours, and bonds only to O246. That charge's energies and levels are those of the open vacancy with the passivant beside it. Bare: In r²SCAN charge +2 lies 0.28 eV lower, by its relaxation alone, once the defect has moved to a site nearby, which isn't counted here. With the passivant: In HSE06 these atoms have left their sites in the clean stack, by up to 2.1 Å: in charge +3, O130. The energies and levels of such a charge include that rearrangement.", "HSE06": 4.5, "HISS": 4.47, "r²SCAN": 4.3}], "agreement": {"margin": 0.05, "all methods": {"on_each_member's_sign": {"agree": 3, "disagree": 0}, "on_each_pair's_order": {"agree": 2, "disagree": 1}}, "HISS against HSE06": {"on_each_member's_sign": {"agree": 3, "disagree": 0}, "on_each_pair's_order": {"agree": 2, "disagree": 1}, "mean_difference": 0.133, "mean_absolute_difference_as_percent_of_the_mean_size": 3.6, "mean_absolute_difference_in_changes_between_members_as_percent_of_their_mean_size": 86.8}, "r²SCAN against HSE06": {"on_each_member's_sign": {"agree": 3, "disagree": 0}, "on_each_pair's_order": {"agree": 3, "disagree": 0}, "mean_difference": -0.327, "mean_absolute_difference_as_percent_of_the_mean_size": 7.6, "mean_absolute_difference_in_changes_between_members_as_percent_of_their_mean_size": 57.9}}}, {"quantity": "the energy that passivation takes up, in eV, with atoms exchanged with their elements and the Fermi level at mid-gap in the material that each member names", "methods_and_checks": [{"for": ["25%: a vacancy of O, with amorphous InGa₃Zn₂O₈", "75%: a vacancy of O, with amorphous In₃GaZn₂O₈"], "about": "Plane-wave PAW DFT, with waves that fade out about a cutoff of 510 eV and end at 561, the one k-point (¼, ¼, ¼) and 0.01 eV of Gaussian smearing. The meta-GGA r²SCAN and the screened hybrid HSE06 each relaxed all the atoms, at a fixed lattice. The learned potential PET-MAD proposed the forms. Each defect is in its lowest held charge, and a group such as OH is whole unless a note says otherwise. A layer's band edges are calculated apart, in the same functional on a k-mesh, and lined up by the potential at its inner atoms. They are the bulk material's, and lack a thin layer's confinement, though a monolayer's are those of the lone sheet. A crystal's have r²SCAN's shift from spin–orbit coupling, which nothing else has, and a glass's lie in the tails of its bands. Against 10 measured activation energies of H₂'s reaction with dangling bonds and of the H's loss, with zero-point terms, HSE06 was 0.35 eV off on average (16% of their size). That missed our marks, but beat predicting no change between like cases. The others' mean misses were: HISS 0.36 eV (17%), r²SCAN 0.39 eV (18%). At the Si and Ge of a channel, its barriers counted from H₂ in the gas were on average 0.33 eV too low (21%), and its energies to free an H atom 0.48 eV too high (18%). Some of the measured barriers count from H₂ dissolved in the oxide, which could move that first error by 0.1 eV (6%) either way. Those are all in Si, SiGe, SiC or SiO₂, and no other material's, passivant's or step's energy was checked. r²SCAN's anharmonic X–H stretches were on average 2.6% from 12 measured ones, some of them on free surfaces. That failed our check, as it did no better between like cases than predicting no change. Against 10 measured levels of dangling bonds at Si and SiC under SiO₂, HSE06 was 0.58 eV off on average (28% of the gap). That failed our check, as it did no better between like cases than predicting no change. On Si its +1/0 levels were on average 0.31 eV too low (28%), and its 0/−1 levels 0.13 eV too high (12%). On SiC those of a C adatom over a second-layer C, which may not be the measured centre, were 2.01 eV too high (62%). Against 46 measured levels of main-group defects in bulk crystals, placed in the middle of such stacks' channels, HSE06 gave a value for 43, and was 0.13 eV off on average (7% of the gap). That missed our marks, but beat predicting no change between like cases. Against 24 measured levels of transition metals placed likewise, HSE06 was 0.18 eV off on average (13% of the gap). That passed our check. Against 9 measured levels in insulators, which are less surely assigned, HSE06 gave a value for 7, and was 0.54 eV off on average (8% of the insulator's calculated gap), mostly too low. That missed our marks, but beat predicting no change between like cases. Against 36 measured valence offsets at insulators, HSE06 was 0.73 eV off on average (36% of their size), mostly too low. That missed our marks, but beat predicting no change between like cases. HSE06's isotropic hyperfine couplings were a median of 22% from 9 measured ones. That missed our marks, but beat predicting no change between like cases."}, {"for": ["50%: a vacancy of O, with amorphous InGaZnO₄"], "about": "Plane-wave PAW DFT, with waves that fade out about a cutoff of 510 eV and end at 561, the one k-point (¼, ¼, ¼) and 0.01 eV of Gaussian smearing. The meta-GGA r²SCAN and the screened hybrid HSE06 each relaxed all the atoms, at a fixed lattice. The learned potential PET-MAD proposed the forms. Each defect is in its lowest held charge, and a group such as OH is whole unless a note says otherwise. A layer's band edges are calculated apart, in the same functional on a k-mesh, and lined up by the potential at its inner atoms. They are the bulk material's, and lack a thin layer's confinement, though a monolayer's are those of the lone sheet. A crystal's have r²SCAN's shift from spin–orbit coupling, which nothing else has, and a glass's lie in the tails of its bands. Against 10 measured activation energies of H₂'s reaction with dangling bonds and of the H's loss, with zero-point terms, HSE06 was 0.35 eV off on average (16% of their size). That missed our marks, but beat predicting no change between like cases. The others' mean misses were: HISS 0.36 eV (17%), r²SCAN 0.39 eV (18%). At the Si and Ge of a channel, its barriers counted from H₂ in the gas were on average 0.33 eV too low (21%), and its energies to free an H atom 0.48 eV too high (18%). Some of the measured barriers count from H₂ dissolved in the oxide, which could move that first error by 0.1 eV (6%) either way. Those are all in Si, SiGe, SiC or SiO₂, and no other material's, passivant's or step's energy was checked. r²SCAN's anharmonic X–H stretches were on average 2.6% from 12 measured ones, some of them on free surfaces. That failed our check, as it did no better between like cases than predicting no change. Against 10 measured levels of dangling bonds at Si and SiC under SiO₂, HSE06 was 0.58 eV off on average (28% of the gap). That failed our check, as it did no better between like cases than predicting no change. On Si its +1/0 levels were on average 0.31 eV too low (28%), and its 0/−1 levels 0.13 eV too high (12%). On SiC those of a C adatom over a second-layer C, which may not be the measured centre, were 2.01 eV too high (62%). Against 46 measured levels of main-group defects in bulk crystals, placed in the middle of such stacks' channels, HSE06 gave a value for 43, and was 0.13 eV off on average (7% of the gap). That missed our marks, but beat predicting no change between like cases. Against 24 measured levels of transition metals placed likewise, HSE06 was 0.18 eV off on average (13% of the gap). That passed our check. Against 9 measured levels in insulators, which are less surely assigned, HSE06 gave a value for 7, and was 0.54 eV off on average (8% of the insulator's calculated gap), mostly too low. That missed our marks, but beat predicting no change between like cases. Against 36 measured valence offsets at insulators, HSE06 was 0.73 eV off on average (36% of their size), mostly too low. That missed our marks, but beat predicting no change between like cases. HSE06's isotropic hyperfine couplings were a median of 22% from 9 measured ones. That missed our marks, but beat predicting no change between like cases. For amorphous Al₂O₃ on amorphous InGaZnO₄, the HSE06 barrier for holes from amorphous InGaZnO₄ into amorphous Al₂O₃, as a mean over its interfaces, is 1.21 eV (127%) under one laboratory's measurement, and has the opposite sign, so which side's band edge is the higher is probably wrong here."}], "members": [{"member": "25%: a vacancy of O, with amorphous InGa₃Zn₂O₈", "note": "At mid-gap HSE06 has the charge +2 when bare, and +3 with the passivant. In HSE06's charge +3 the passivant has left the vacancy's neighbours, and bonds only to O83. That charge's energies and levels are those of the open vacancy with the passivant beside it. In HSE06's charge +2 the passivant has left the vacancy's neighbours, and bonds only to O130. That charge's energies and levels are those of the open vacancy with the passivant beside it. With the passivant: In HSE06's charge +2 the stack has rebonded well beyond the defect, and an atom over 5 Å away has moved by over 1 Å. Its energy and levels include that rearrangement.", "HSE06": -1.86, "HISS": -1.99, "r²SCAN": -1.42}, {"member": "50%: a vacancy of O, with amorphous InGaZnO₄", "note": "At mid-gap HSE06 has the charge +2 when bare, and +3 with the passivant. In HSE06's charge +3 the passivant has left the vacancy's neighbours, and bonds only to O130. That charge's energies and levels are those of the open vacancy with the passivant beside it. Bare: In r²SCAN charge +2 lies 1.20 eV lower, by its relaxation alone, once the defect has moved to a site nearby, which isn't counted here. With the passivant: In r²SCAN charge +3 lies 0.25 eV lower, by its relaxation alone, once the defect has moved to a site nearby, which isn't counted here."}, {"member": "75%: a vacancy of O, with amorphous In₃GaZn₂O₈", "note": "At mid-gap HSE06 has the charge +2 when bare, and +3 with the passivant. In HSE06's charge +3 the passivant has left the vacancy's neighbours, and bonds only to O246. The vacancy has itself moved or spread, so that charge's energies and levels include a rearrangement, which the bare defect's may lack. In HSE06's charge +2 the passivant has left the vacancy's neighbours, and bonds only to O246. That charge's energies and levels are those of the open vacancy with the passivant beside it. In HSE06's charge +1 the passivant has left the vacancy's neighbours, and bonds only to O246. That charge's energies and levels are those of the open vacancy with the passivant beside it. Bare: In r²SCAN charge +2 lies 0.28 eV lower, by its relaxation alone, once the defect has moved to a site nearby, which isn't counted here. With the passivant: In HSE06 these atoms have left their sites in the clean stack, by up to 2.1 Å: in charge +3, O130. The energies and levels of such a charge include that rearrangement.", "HSE06": -2.24, "HISS": -2.2, "r²SCAN": -1.97}]}, {"quantity": "the level +3/+2 with the passivant, in eV over the valence edge of the material that each member names", "methods_and_checks": ["Plane-wave PAW DFT, with waves that fade out about a cutoff of 510 eV and end at 561, the one k-point (¼, ¼, ¼) and 0.01 eV of Gaussian smearing. The meta-GGA r²SCAN and the screened hybrid HSE06 each relaxed all the atoms, at a fixed lattice. The learned potential PET-MAD proposed the forms. Each defect is in its lowest held charge, and a group such as OH is whole unless a note says otherwise. A layer's band edges are calculated apart, in the same functional on a k-mesh, and lined up by the potential at its inner atoms. They are the bulk material's, and lack a thin layer's confinement, though a monolayer's are those of the lone sheet. A crystal's have r²SCAN's shift from spin–orbit coupling, which nothing else has, and a glass's lie in the tails of its bands. Against 10 measured activation energies of H₂'s reaction with dangling bonds and of the H's loss, with zero-point terms, HSE06 was 0.35 eV off on average (16% of their size). That missed our marks, but beat predicting no change between like cases. The others' mean misses were: HISS 0.36 eV (17%), r²SCAN 0.39 eV (18%). At the Si and Ge of a channel, its barriers counted from H₂ in the gas were on average 0.33 eV too low (21%), and its energies to free an H atom 0.48 eV too high (18%). Some of the measured barriers count from H₂ dissolved in the oxide, which could move that first error by 0.1 eV (6%) either way. Those are all in Si, SiGe, SiC or SiO₂, and no other material's, passivant's or step's energy was checked. r²SCAN's anharmonic X–H stretches were on average 2.6% from 12 measured ones, some of them on free surfaces. That failed our check, as it did no better between like cases than predicting no change. Against 10 measured levels of dangling bonds at Si and SiC under SiO₂, HSE06 was 0.58 eV off on average (28% of the gap). That failed our check, as it did no better between like cases than predicting no change. On Si its +1/0 levels were on average 0.31 eV too low (28%), and its 0/−1 levels 0.13 eV too high (12%). On SiC those of a C adatom over a second-layer C, which may not be the measured centre, were 2.01 eV too high (62%). Against 46 measured levels of main-group defects in bulk crystals, placed in the middle of such stacks' channels, HSE06 gave a value for 43, and was 0.13 eV off on average (7% of the gap). That missed our marks, but beat predicting no change between like cases. Against 24 measured levels of transition metals placed likewise, HSE06 was 0.18 eV off on average (13% of the gap). That passed our check. Against 9 measured levels in insulators, which are less surely assigned, HSE06 gave a value for 7, and was 0.54 eV off on average (8% of the insulator's calculated gap), mostly too low. That missed our marks, but beat predicting no change between like cases. Against 36 measured valence offsets at insulators, HSE06 was 0.73 eV off on average (36% of their size), mostly too low. That missed our marks, but beat predicting no change between like cases. HSE06's isotropic hyperfine couplings were a median of 22% from 9 measured ones. That missed our marks, but beat predicting no change between like cases."], "members": [{"member": "25%: a vacancy of O, with amorphous InGa₃Zn₂O₈", "note": "In HSE06 these two charges are never the lowest together. In HSE06's charge +3 the passivant has left the vacancy's neighbours, and bonds only to O83. That charge's energies and levels are those of the open vacancy with the passivant beside it. In HSE06's charge +2 the passivant has left the vacancy's neighbours, and bonds only to O130. That charge's energies and levels are those of the open vacancy with the passivant beside it. With the passivant: In HSE06's charge +2 the stack has rebonded well beyond the defect, and an atom over 5 Å away has moved by over 1 Å. Its energy and levels include that rearrangement."}, {"member": "75%: a vacancy of O, with amorphous In₃GaZn₂O₈", "note": "In HSE06 these two charges are never the lowest together. In HSE06's charge +3 the passivant has left the vacancy's neighbours, and bonds only to O246. The vacancy has itself moved or spread, so that charge's energies and levels include a rearrangement, which the bare defect's may lack. In HSE06's charge +2 the passivant has left the vacancy's neighbours, and bonds only to O246. That charge's energies and levels are those of the open vacancy with the passivant beside it. In HSE06's charge +1 the passivant has left the vacancy's neighbours, and bonds only to O246. That charge's energies and levels are those of the open vacancy with the passivant beside it. Bare: In r²SCAN charge +2 lies 0.28 eV lower, by its relaxation alone, once the defect has moved to a site nearby, which isn't counted here. With the passivant: In HSE06 these atoms have left their sites in the clean stack, by up to 2.1 Å: in charge +3, O130. The energies and levels of such a charge include that rearrangement.", "HSE06": 3.43, "HISS": 3.91, "r²SCAN": 2.56}]}, {"quantity": "the level +3/+1 with the passivant, in eV over the valence edge of the material that each member names", "methods_and_checks": [{"for": ["25%: a vacancy of O, with amorphous InGa₃Zn₂O₈", "75%: a vacancy of O, with amorphous In₃GaZn₂O₈"], "about": "Plane-wave PAW DFT, with waves that fade out about a cutoff of 510 eV and end at 561, the one k-point (¼, ¼, ¼) and 0.01 eV of Gaussian smearing. The meta-GGA r²SCAN and the screened hybrid HSE06 each relaxed all the atoms, at a fixed lattice. The learned potential PET-MAD proposed the forms. Each defect is in its lowest held charge, and a group such as OH is whole unless a note says otherwise. A layer's band edges are calculated apart, in the same functional on a k-mesh, and lined up by the potential at its inner atoms. They are the bulk material's, and lack a thin layer's confinement, though a monolayer's are those of the lone sheet. A crystal's have r²SCAN's shift from spin–orbit coupling, which nothing else has, and a glass's lie in the tails of its bands. Against 10 measured activation energies of H₂'s reaction with dangling bonds and of the H's loss, with zero-point terms, HSE06 was 0.35 eV off on average (16% of their size). That missed our marks, but beat predicting no change between like cases. The others' mean misses were: HISS 0.36 eV (17%), r²SCAN 0.39 eV (18%). At the Si and Ge of a channel, its barriers counted from H₂ in the gas were on average 0.33 eV too low (21%), and its energies to free an H atom 0.48 eV too high (18%). Some of the measured barriers count from H₂ dissolved in the oxide, which could move that first error by 0.1 eV (6%) either way. Those are all in Si, SiGe, SiC or SiO₂, and no other material's, passivant's or step's energy was checked. r²SCAN's anharmonic X–H stretches were on average 2.6% from 12 measured ones, some of them on free surfaces. That failed our check, as it did no better between like cases than predicting no change. Against 10 measured levels of dangling bonds at Si and SiC under SiO₂, HSE06 was 0.58 eV off on average (28% of the gap). That failed our check, as it did no better between like cases than predicting no change. On Si its +1/0 levels were on average 0.31 eV too low (28%), and its 0/−1 levels 0.13 eV too high (12%). On SiC those of a C adatom over a second-layer C, which may not be the measured centre, were 2.01 eV too high (62%). Against 46 measured levels of main-group defects in bulk crystals, placed in the middle of such stacks' channels, HSE06 gave a value for 43, and was 0.13 eV off on average (7% of the gap). That missed our marks, but beat predicting no change between like cases. Against 24 measured levels of transition metals placed likewise, HSE06 was 0.18 eV off on average (13% of the gap). That passed our check. Against 9 measured levels in insulators, which are less surely assigned, HSE06 gave a value for 7, and was 0.54 eV off on average (8% of the insulator's calculated gap), mostly too low. That missed our marks, but beat predicting no change between like cases. Against 36 measured valence offsets at insulators, HSE06 was 0.73 eV off on average (36% of their size), mostly too low. That missed our marks, but beat predicting no change between like cases. HSE06's isotropic hyperfine couplings were a median of 22% from 9 measured ones. That missed our marks, but beat predicting no change between like cases."}, {"for": ["50%: a vacancy of O, with amorphous InGaZnO₄"], "about": "Plane-wave PAW DFT, with waves that fade out about a cutoff of 510 eV and end at 561, the one k-point (¼, ¼, ¼) and 0.01 eV of Gaussian smearing. The meta-GGA r²SCAN and the screened hybrid HSE06 each relaxed all the atoms, at a fixed lattice. The learned potential PET-MAD proposed the forms. Each defect is in its lowest held charge, and a group such as OH is whole unless a note says otherwise. A layer's band edges are calculated apart, in the same functional on a k-mesh, and lined up by the potential at its inner atoms. They are the bulk material's, and lack a thin layer's confinement, though a monolayer's are those of the lone sheet. A crystal's have r²SCAN's shift from spin–orbit coupling, which nothing else has, and a glass's lie in the tails of its bands. Against 10 measured activation energies of H₂'s reaction with dangling bonds and of the H's loss, with zero-point terms, HSE06 was 0.35 eV off on average (16% of their size). That missed our marks, but beat predicting no change between like cases. The others' mean misses were: HISS 0.36 eV (17%), r²SCAN 0.39 eV (18%). At the Si and Ge of a channel, its barriers counted from H₂ in the gas were on average 0.33 eV too low (21%), and its energies to free an H atom 0.48 eV too high (18%). Some of the measured barriers count from H₂ dissolved in the oxide, which could move that first error by 0.1 eV (6%) either way. Those are all in Si, SiGe, SiC or SiO₂, and no other material's, passivant's or step's energy was checked. r²SCAN's anharmonic X–H stretches were on average 2.6% from 12 measured ones, some of them on free surfaces. That failed our check, as it did no better between like cases than predicting no change. Against 10 measured levels of dangling bonds at Si and SiC under SiO₂, HSE06 was 0.58 eV off on average (28% of the gap). That failed our check, as it did no better between like cases than predicting no change. On Si its +1/0 levels were on average 0.31 eV too low (28%), and its 0/−1 levels 0.13 eV too high (12%). On SiC those of a C adatom over a second-layer C, which may not be the measured centre, were 2.01 eV too high (62%). Against 46 measured levels of main-group defects in bulk crystals, placed in the middle of such stacks' channels, HSE06 gave a value for 43, and was 0.13 eV off on average (7% of the gap). That missed our marks, but beat predicting no change between like cases. Against 24 measured levels of transition metals placed likewise, HSE06 was 0.18 eV off on average (13% of the gap). That passed our check. Against 9 measured levels in insulators, which are less surely assigned, HSE06 gave a value for 7, and was 0.54 eV off on average (8% of the insulator's calculated gap), mostly too low. That missed our marks, but beat predicting no change between like cases. Against 36 measured valence offsets at insulators, HSE06 was 0.73 eV off on average (36% of their size), mostly too low. That missed our marks, but beat predicting no change between like cases. HSE06's isotropic hyperfine couplings were a median of 22% from 9 measured ones. That missed our marks, but beat predicting no change between like cases. For amorphous Al₂O₃ on amorphous InGaZnO₄, the HSE06 barrier for holes from amorphous InGaZnO₄ into amorphous Al₂O₃, as a mean over its interfaces, is 1.21 eV (127%) under one laboratory's measurement, and has the opposite sign, so which side's band edge is the higher is probably wrong here."}], "members": [{"member": "25%: a vacancy of O, with amorphous InGa₃Zn₂O₈", "note": "In HSE06's charge +3 the passivant has left the vacancy's neighbours, and bonds only to O83. That charge's energies and levels are those of the open vacancy with the passivant beside it. In HSE06's charge +2 the passivant has left the vacancy's neighbours, and bonds only to O130. That charge's energies and levels are those of the open vacancy with the passivant beside it. With the passivant: In HSE06's charge +2 the stack has rebonded well beyond the defect, and an atom over 5 Å away has moved by over 1 Å. Its energy and levels include that rearrangement.", "HSE06": 3.19, "HISS": 3.77, "TASK": 2.25, "r²SCAN": 2.18}, {"member": "50%: a vacancy of O, with amorphous InGaZnO₄", "note": "In HSE06's charge +3 the passivant has left the vacancy's neighbours, and bonds only to O130. That charge's energies and levels are those of the open vacancy with the passivant beside it. Bare: In r²SCAN charge +2 lies 1.20 eV lower, by its relaxation alone, once the defect has moved to a site nearby, which isn't counted here. With the passivant: In r²SCAN charge +3 lies 0.25 eV lower, by its relaxation alone, once the defect has moved to a site nearby, which isn't counted here.", "HSE06": 2.68, "HISS": 3.24, "TASK": 1.59, "r²SCAN": 1.71}, {"member": "75%: a vacancy of O, with amorphous In₃GaZn₂O₈", "note": "In HSE06's charge +3 the passivant has left the vacancy's neighbours, and bonds only to O246. The vacancy has itself moved or spread, so that charge's energies and levels include a rearrangement, which the bare defect's may lack. In HSE06's charge +2 the passivant has left the vacancy's neighbours, and bonds only to O246. That charge's energies and levels are those of the open vacancy with the passivant beside it. In HSE06's charge +1 the passivant has left the vacancy's neighbours, and bonds only to O246. That charge's energies and levels are those of the open vacancy with the passivant beside it. Bare: In r²SCAN charge +2 lies 0.28 eV lower, by its relaxation alone, once the defect has moved to a site nearby, which isn't counted here. With the passivant: In HSE06 these atoms have left their sites in the clean stack, by up to 2.1 Å: in charge +3, O130. The energies and levels of such a charge include that rearrangement.", "HSE06": 2.67, "HISS": 3.19, "TASK": 1.97, "r²SCAN": 1.79}], "agreement": {"margin": 0.05, "HISS against HSE06": {"on_each_member's_sign": {"agree": 3, "disagree": 0}, "on_each_pair's_order": {"agree": 2, "disagree": 0, "too_close_to_tell": 1}, "mean_difference": 0.553, "mean_absolute_difference_as_percent_of_the_mean_size": 19.4, "mean_absolute_difference_in_changes_between_members_as_percent_of_their_mean_size": 11.5}, "TASK against HSE06": {"on_each_member's_sign": {"agree": 3, "disagree": 0}, "on_each_pair's_order": {"agree": 2, "disagree": 0, "too_close_to_tell": 1}, "mean_difference": -0.91, "mean_absolute_difference_as_percent_of_the_mean_size": 32.0, "mean_absolute_difference_in_changes_between_members_as_percent_of_their_mean_size": 75.0}, "r²SCAN against HSE06": {"on_each_member's_sign": {"agree": 3, "disagree": 0}, "on_each_pair's_order": {"agree": 2, "disagree": 0, "too_close_to_tell": 1}, "mean_difference": -0.953, "mean_absolute_difference_as_percent_of_the_mean_size": 33.5, "mean_absolute_difference_in_changes_between_members_as_percent_of_their_mean_size": 25.0}}}, {"quantity": "the level +2/+1 with the passivant, in eV over the valence edge of the material that each member names", "methods_and_checks": ["Plane-wave PAW DFT, with waves that fade out about a cutoff of 510 eV and end at 561, the one k-point (¼, ¼, ¼) and 0.01 eV of Gaussian smearing. The meta-GGA r²SCAN and the screened hybrid HSE06 each relaxed all the atoms, at a fixed lattice. The learned potential PET-MAD proposed the forms. Each defect is in its lowest held charge, and a group such as OH is whole unless a note says otherwise. A layer's band edges are calculated apart, in the same functional on a k-mesh, and lined up by the potential at its inner atoms. They are the bulk material's, and lack a thin layer's confinement, though a monolayer's are those of the lone sheet. A crystal's have r²SCAN's shift from spin–orbit coupling, which nothing else has, and a glass's lie in the tails of its bands. Against 10 measured activation energies of H₂'s reaction with dangling bonds and of the H's loss, with zero-point terms, HSE06 was 0.35 eV off on average (16% of their size). That missed our marks, but beat predicting no change between like cases. The others' mean misses were: HISS 0.36 eV (17%), r²SCAN 0.39 eV (18%). At the Si and Ge of a channel, its barriers counted from H₂ in the gas were on average 0.33 eV too low (21%), and its energies to free an H atom 0.48 eV too high (18%). Some of the measured barriers count from H₂ dissolved in the oxide, which could move that first error by 0.1 eV (6%) either way. Those are all in Si, SiGe, SiC or SiO₂, and no other material's, passivant's or step's energy was checked. r²SCAN's anharmonic X–H stretches were on average 2.6% from 12 measured ones, some of them on free surfaces. That failed our check, as it did no better between like cases than predicting no change. Against 10 measured levels of dangling bonds at Si and SiC under SiO₂, HSE06 was 0.58 eV off on average (28% of the gap). That failed our check, as it did no better between like cases than predicting no change. On Si its +1/0 levels were on average 0.31 eV too low (28%), and its 0/−1 levels 0.13 eV too high (12%). On SiC those of a C adatom over a second-layer C, which may not be the measured centre, were 2.01 eV too high (62%). Against 46 measured levels of main-group defects in bulk crystals, placed in the middle of such stacks' channels, HSE06 gave a value for 43, and was 0.13 eV off on average (7% of the gap). That missed our marks, but beat predicting no change between like cases. Against 24 measured levels of transition metals placed likewise, HSE06 was 0.18 eV off on average (13% of the gap). That passed our check. Against 9 measured levels in insulators, which are less surely assigned, HSE06 gave a value for 7, and was 0.54 eV off on average (8% of the insulator's calculated gap), mostly too low. That missed our marks, but beat predicting no change between like cases. Against 36 measured valence offsets at insulators, HSE06 was 0.73 eV off on average (36% of their size), mostly too low. That missed our marks, but beat predicting no change between like cases. HSE06's isotropic hyperfine couplings were a median of 22% from 9 measured ones. That missed our marks, but beat predicting no change between like cases."], "members": [{"member": "25%: a vacancy of O, with amorphous InGa₃Zn₂O₈", "note": "In HSE06 these two charges are never the lowest together. In HSE06's charge +3 the passivant has left the vacancy's neighbours, and bonds only to O83. That charge's energies and levels are those of the open vacancy with the passivant beside it. In HSE06's charge +2 the passivant has left the vacancy's neighbours, and bonds only to O130. That charge's energies and levels are those of the open vacancy with the passivant beside it. With the passivant: In HSE06's charge +2 the stack has rebonded well beyond the defect, and an atom over 5 Å away has moved by over 1 Å. Its energy and levels include that rearrangement."}, {"member": "75%: a vacancy of O, with amorphous In₃GaZn₂O₈", "note": "In HSE06 these two charges are never the lowest together. In HSE06's charge +3 the passivant has left the vacancy's neighbours, and bonds only to O246. The vacancy has itself moved or spread, so that charge's energies and levels include a rearrangement, which the bare defect's may lack. In HSE06's charge +2 the passivant has left the vacancy's neighbours, and bonds only to O246. That charge's energies and levels are those of the open vacancy with the passivant beside it. In HSE06's charge +1 the passivant has left the vacancy's neighbours, and bonds only to O246. That charge's energies and levels are those of the open vacancy with the passivant beside it. Bare: In r²SCAN charge +2 lies 0.28 eV lower, by its relaxation alone, once the defect has moved to a site nearby, which isn't counted here. With the passivant: In HSE06 these atoms have left their sites in the clean stack, by up to 2.1 Å: in charge +3, O130. The energies and levels of such a charge include that rearrangement.", "HSE06": 1.91, "HISS": 2.47, "TASK": 1.06, "r²SCAN": 1.02}]}]}